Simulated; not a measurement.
{"formula": "Li3Ga(BO3)2", "space_group": "P-1", "property": "band gap under pressure", "method": {"name": "r²SCAN, from cells of slightly less and more volume with the shape and atoms relaxed, at 0 K", "program": "dft", "known_error": "In our tests of r²SCAN on nine mostly stiff crystals without moments, the gap's dE/d ln V was on average 1.0 eV from the measured one and its dE/dP 7 meV per GPa, though a soft crystal's error per GPa can be many times that."}, "notes": ["The remaining notes are on the crystal's structure and ground state.", "The gap in r²SCAN is typically 20 to 30% too narrow, by our tests."], "caution": "The crystal's structure or ground state is in some doubt; see the notes after the results.", "values": {"gap_slope_with_pressure_meV_per_GPa": 80.4, "gap_slope_with_log_volume_eV": -4.58, "least_direct_gap_slope_with_log_volume_eV": -4.06, "hydrostatic_bulk_modulus_GPa": 56.9}, "structure": {"cell": {"a": 4.924, "b": 6.202, "c": 7.895, "alpha": 74.67, "beta": 90.84, "gamma": 90.46}, "sites": [["Li", "2i", 0.1761, 0.5335, 0.26], ["Li", "2i", 0.1659, 0.2425, 0.6085], ["Li", "2i", 0.3223, 0.4021, 0.9259], ["Ga", "2i", 0.3541, 0.0512, 0.2688], ["B", "2i", 0.1613, 0.8248, 0.9105], ["B", "2i", 0.3408, 0.6742, 0.5703], ["O", "2i", 0.1217, 0.1737, 0.0902], ["O", "2i", 0.2063, 0.5111, 0.6832], ["O", "2i", 0.2236, 0.7833, 0.4078], ["O", "2i", 0.2995, 0.6684, 0.0305], ["O", "2i", 0.2895, 0.9857, 0.778], ["O", "2i", 0.3894, 0.2661, 0.3985]], "relaxed_in": "r²SCAN", "starting_structure": "a calculated one from the Materials Project"}, "ground_state": {"method": "r²SCAN", "program": "dft", "energy_above_hull_meV_per_atom": 14, "band_gap_eV": 4.97, "magnetic_order": "none"}, "notes_on_the_results": {"notes": ["With 2% less and more volume (steps of 0.02 in ln V), and the shape and atoms relaxed, the pressure changes by +1.18 and −1.10 GPa, which is a bulk modulus of 56.9 GPa. Each 1% of volume changes a by 0.05%, b by 0.73% and c by 0.43%, and the angles too.", "The r²SCAN gap changes by +96 meV when squeezed and by −87 meV when stretched, so dE/d ln V is −4.58 eV and dE/dP is 80.4 meV per GPa.", "The least direct gap changes by +85 meV when squeezed and by −78 meV when stretched, so its dE/d ln V is −4.06 eV and its dE/dP is 71.2 meV per GPa.", "The remaining notes are on the crystal's structure and ground state.", "The crystal's relaxation moved far from the starting structure."]}, "run_times": {"this_property": ["r²SCAN relaxation in a fixed cell, 9 runs (24 atoms, 160 k-points): from 17 s (3 steps) to 39 s (5 steps) on 16 vCPUs (AMD EPYC), summing to 4.4 min.", "r²SCAN single point with band energies, 3 runs (24 atoms, 48 k-points, bands at 95 k-points): 9 to 10 s each on 16 vCPUs (AMD EPYC), summing to 29 s.", "Together these used 78 vCPU-minutes."]}}